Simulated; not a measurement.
{"material": "amorphous SiO₂/largely crystalline HfO₂ with an oxide layer of Pb", "family": "dipole layers between amorphous silica and largely crystalline hafnia", "design": {"dopant": "Pb", "codopant": null, "share": 50}, "added_cations_1e14_per_cm2": {"Pb": 7.26}, "method": "Learned potentials made this structure. NEP89 quenched the two films, and PET-MAD relaxed them, and then, with every mass set to 25 u, melted the middle of the stack at 5000 K, held it at 3200 K for 4.5 ps, cooled it to 1400 K in 9 ps and then to 100 K, and relaxed it. r²SCAN at 500 eV (PAW, Γ point, dipole correction) then relaxed it for up to 12 steps, towards 0.12 eV/Å. Atoms tagged 0 stayed where the potentials put them, and those tagged 2 moved as one body. The undoped stacks' and crystalline oxides' values were calculated beforehand in the DFT code, with the same PAW files. A threshold shift is the vacuum step of a blank, which is the same stack with a layer of HfO₂, less this stack's.", "check_against_measurements": "This method missed its check: for six elements, differences between mean shifts were 0.32 V off, where 0.25 was allowed and predicting no change gives 0.44. That supports a large change's direction, and not its size. The other quantities are unchecked. No measured shift was compared for Pb.", "limits": "There is no silicon channel, gate metal or fixed charge, and the layer was put at the interface by hand. The potentials have no explicit long-range electrostatics. PET-MAD's energies favour large dipoles more than r²SCAN's do, so it probably exaggerates differences between layers. The slab's free faces can set its gap. The melt's height is fixed by an assumed volume for each oxide, which the added thickness mostly repeats.", "note": "This is one small glass. Its step scatters from glass to glass by 0.6 to 1.2 V, depending on the layer, so only the mean of many is a prediction. A state's shares are as the DFT code divides it among the atoms, and another division would give other shares.", "zero_of_the_shifts": "The blank only adds HfO₂ to HfO₂, which should shift nothing, yet its vacuum step lies 0.26 ± 0.05 V from that of the stack with no layer, for an unknown cause. So the zero of these shifts is unsure by about that much, and those from the blank were mostly more negative than the measured ones.", "threshold_shift_of_all_cells_V": {"mean": -0.876, "standard_error": 0.071, "cells": 128, "mean_from_the_stack_with_no_layer": -0.611}, "r2SCAN": {"vacuum_step_hafnia_less_silica_eV": -0.613, "slab_gap_eV": 3.173, "highest_filled_state_shares": {"Si": 0.0, "O": 0.7, "Hf": 0.03, "Pb": 0.27}, "lowest_empty_state_shares": {"Si": 0.0, "O": 0.4, "Hf": 0.1, "Pb": 0.5}, "threshold_shift_V": -0.548, "largest_force_left_eV_per_angstrom": 0.112, "dopants": {"Pb": {"effective_coordination_number": 3.66, "oxygen_bond_angstrom": 2.356, "share_of_its_oxygens_on_Si": 0.29, "share_of_its_oxygens_on_Hf": 0.71}}, "Si_O_Si_bridges": 44, "oxygens_on_one_Si": 8, "O_O_bonds": 0}, "structure_from_the_learned_potentials": {"cell_angstrom": [10.5, 10.5, 30.0], "elements": "Si Si O O Si O Si O Si Si O O O O O O Si O O Si O O Si O O O O O Si O O O O Si O O Si Si O O Si O Si Si O O Si Si O O O O O O Si O O O O O O O Si O O Si O Si Si O O Si O O O O O O Hf O Hf O O O Hf O O O O O O O Hf O O Hf O O O Hf O Hf Hf Hf Hf O Hf O Hf Hf O Hf O O O O O Hf O O Hf Hf O O Hf Hf O O O O O O O O O Hf Hf O O O Hf O Hf Hf O Pb O Pb Pb O Pb Pb Pb O Pb O O O Pb O", "tags": "0101000011100001110111100100111111100110000111000101011000111001111011102221111221112111112212221111212212212112212121122121211112111222112111121111111111111111", "positions_angstrom": [[4.026, 0.804, 6.14], [6.617, 5.151, 16.121], [7.85, 9.579, 5.294], [7.63, 6.954, 10.057], [6.425, 9.243, 6.052], [7.815, 1.216, 8.508], [9.622, 6.257, 5.969], [5.628, 2.714, 8.787], [4.604, 7.871, 10.703], [2.781, 2.609, 10.452], [7.677, 6.001, 12.586], [0.784, 2.546, 5.449], [5.471, 4.987, 5.5], [0.204, 5.222, 5.269], [9.85, 6.064, 7.588], [5.178, 7.516, 9.221], [6.78, 1.893, 9.56], [1.845, 10.083, 9.675], [6.724, 6.075, 7.561], [6.42, 6.473, 9.086], [10.329, 4.361, 9.686], [3.663, 3.932, 10.195], [0.326, 4.063, 11.207], [9.876, 7.841, 5.622], [8.093, 5.905, 5.46], [4.263, 9.433, 10.711], [2.8, 4.302, 5.388], [1.184, 4.244, 7.462], [7.411, 7.279, 11.683], [6.056, 0.749, 10.447], [1.544, 6.248, 9.193], [2.26, 2.098, 9.038], [7.287, 2.91, 13.23], [4.798, 4.069, 9.045], [5.833, 5.097, 9.723], [3.598, 0.368, 7.673], [8.024, 10.09, 8.417], [1.755, 6.638, 10.759], [5.782, 7.594, 11.79], [4.524, 2.376, 5.984], [1.084, 0.961, 5.752], [5.212, 10.276, 5.668], [9.383, 9.387, 5.864], [8.801, 9.953, 11.405], [7.018, 3.735, 16.826], [2.214, 9.858, 12.456], [1.238, 4.073, 5.85], [2.177, 0.593, 8.462], [4.113, 4.438, 7.641], [3.68, 1.504, 11.191], [6.049, 7.687, 5.653], [3.333, 6.906, 11.054], [2.629, 0.649, 5.271], [8.273, 9.634, 9.914], [8.257, 2.511, 12.012], [6.734, 9.429, 7.654], [9.28, 9.691, 7.469], [1.032, 0.646, 7.34], [7.591, 2.872, 10.564], [1.52, 2.962, 11.378], [0.972, 7.995, 11.062], [10.432, 10.447, 5.171], [4.257, 4.004, 6.083], [8.314, 0.86, 12.087], [7.864, 6.119, 15.893], [1.331, 9.584, 11.169], [10.368, 10.24, 11.378], [0.467, 5.274, 8.482], [4.797, 0.308, 11.366], [8.26, 8.616, 12.173], [9.644, 3.38, 12.073], [6.55, 6.152, 5.967], [5.424, 9.833, 24.018], [7.89, 8.414, 22.675], [2.875, 9.956, 24.131], [8.127, 5.729, 18.798], [7.438, 1.156, 18.422], [0.229, 1.266, 22.146], [6.157, 6.562, 19.024], [10.398, 9.984, 24.174], [9.726, 1.41, 23.821], [4.458, 6.729, 20.23], [0.03, 8.555, 22.015], [3.056, 5.259, 18.271], [9.493, 4.747, 23.688], [0.227, 6.19, 16.808], [9.729, 8.48, 15.922], [9.319, 6.48, 21.455], [4.803, 1.995, 15.094], [0.186, 4.477, 21.961], [2.986, 6.614, 24.058], [7.914, 4.562, 22.504], [6.696, 3.03, 18.635], [0.49, 3.073, 23.967], [8.359, 6.439, 24.149], [6.646, 10.018, 22.448], [8.277, 3.15, 19.982], [2.697, 3.096, 20.477], [5.236, 4.998, 22.017], [8.997, 7.208, 17.198], [5.454, 1.358, 22.212], [1.386, 6.517, 18.499], [4.129, 8.296, 23.569], [1.819, 3.069, 22.442], [6.395, 9.957, 18.656], [2.642, 8.323, 22.155], [1.531, 10.02, 22.524], [6.999, 7.107, 20.751], [4.181, 1.11, 23.822], [3.37, 1.24, 20.035], [1.926, 6.418, 20.437], [9.551, 8.089, 23.726], [0.299, 6.499, 24.03], [5.597, 4.574, 19.449], [2.72, 4.861, 22.214], [2.538, 1.035, 18.305], [5.707, 1.8, 24.829], [3.726, 4.897, 20.256], [10.171, 7.7, 18.986], [8.577, 3.019, 24.53], [6.855, 6.388, 22.631], [9.345, 4.838, 20.238], [7.965, 0.929, 23.1], [0.309, 4.658, 18.966], [4.249, 4.997, 23.723], [3.948, 1.474, 16.806], [2.819, 3.234, 16.374], [4.794, 10.307, 19.872], [2.545, 8.19, 18.288], [3.405, 3.074, 23.892], [2.656, 6.333, 15.536], [5.092, 8.675, 21.837], [10.305, 1.641, 17.744], [5.478, 6.826, 24.005], [2.659, 1.205, 22.3], [1.613, 6.524, 22.46], [3.669, 8.572, 20.064], [2.21, 10.068, 20.494], [5.937, 4.352, 24.509], [5.383, 10.447, 16.951], [3.729, 4.993, 16.338], [7.564, 9.848, 20.53], [8.771, 8.117, 20.438], [6.766, 2.867, 23.59], [5.139, 8.272, 18.494], [9.398, 1.168, 19.708], [1.045, 5.47, 11.688], [4.065, 8.564, 16.344], [2.8, 1.124, 13.725], [7.678, 8.31, 18.42], [6.601, 0.963, 14.507], [0.394, 3.499, 16.859], [5.872, 4.668, 12.716], [5.482, 4.884, 14.977], [0.523, 7.058, 14.684], [5.53, 5.928, 17.118], [4.839, 2.185, 18.6], [5.043, 0.242, 12.945], [0.925, 10.161, 17.37], [2.745, 0.027, 15.846]]}, "structure_after_r2SCAN": {"cell_angstrom": [10.5, 10.5, 30.0], "elements": "Si Si O O Si O Si O Si Si O O O O O O Si O O Si O O Si O O O O O Si O O O O Si O O Si Si O O Si O Si Si O O Si Si O O O O O O Si O O O O O O O Si O O Si O Si Si O O Si O O O O O O Hf O Hf O O O Hf O O O O O O O Hf O O Hf O O O Hf O Hf Hf Hf Hf O Hf O Hf Hf O Hf O O O O O Hf O O Hf Hf O O Hf Hf O O O O O O O O O Hf Hf O O O Hf O Hf Hf O Pb O Pb Pb O Pb Pb Pb O Pb O O O Pb O", "tags": "0101000011100001110111100100111111100110000111000101011000111001111011102221111221112111112212221111212212212112212121122121211112111222112111121111111111111111", "positions_angstrom": [[4.026, 0.804, 6.14], [6.755, 5.846, 16.132], [7.85, 9.579, 5.294], [7.627, 6.953, 10.063], [6.425, 9.243, 6.052], [7.815, 1.216, 8.508], [9.622, 6.257, 5.969], [5.628, 2.714, 8.787], [4.61, 7.875, 10.71], [2.769, 2.623, 10.421], [7.664, 5.997, 12.593], [0.784, 2.546, 5.449], [5.471, 4.987, 5.5], [0.204, 5.222, 5.269], [9.85, 6.064, 7.588], [5.188, 7.536, 9.226], [6.778, 1.892, 9.562], [1.852, 10.095, 9.682], [6.724, 6.075, 7.561], [6.418, 6.476, 9.091], [10.33, 4.364, 9.681], [3.647, 3.946, 10.179], [0.329, 4.081, 11.203], [9.876, 7.841, 5.622], [8.093, 5.905, 5.46], [4.251, 9.434, 10.762], [2.8, 4.302, 5.388], [1.184, 4.244, 7.462], [7.408, 7.276, 11.691], [6.053, 0.75, 10.454], [1.527, 6.268, 9.196], [2.243, 2.108, 9.012], [7.314, 2.971, 13.222], [4.8, 4.071, 9.048], [5.822, 5.107, 9.727], [3.598, 0.368, 7.673], [8.024, 10.09, 8.417], [1.763, 6.654, 10.763], [5.782, 7.597, 11.799], [4.524, 2.376, 5.984], [1.084, 0.961, 5.752], [5.212, 10.276, 5.668], [9.383, 9.387, 5.864], [8.779, 9.964, 11.406], [7.191, 4.448, 16.852], [2.16, 9.989, 12.492], [1.238, 4.073, 5.85], [2.177, 0.593, 8.462], [4.113, 4.438, 7.641], [3.669, 1.508, 11.132], [6.049, 7.687, 5.653], [3.347, 6.896, 11.041], [2.629, 0.649, 5.271], [8.243, 9.635, 9.917], [8.259, 2.538, 12.0], [6.734, 9.429, 7.654], [9.28, 9.691, 7.469], [1.032, 0.646, 7.34], [7.593, 2.881, 10.552], [1.518, 2.974, 11.361], [1.025, 8.026, 11.104], [10.432, 10.447, 5.171], [4.257, 4.004, 6.083], [8.313, 0.886, 12.084], [7.977, 6.847, 15.899], [1.329, 9.629, 11.19], [10.343, 10.239, 11.337], [0.467, 5.274, 8.482], [4.785, 0.331, 11.374], [8.247, 8.623, 12.174], [9.649, 3.398, 12.067], [6.55, 6.152, 5.967], [5.554, 10.541, 24.034], [8.019, 9.122, 22.692], [3.004, 10.664, 24.148], [8.273, 6.454, 18.845], [7.555, 1.845, 18.437], [0.357, 1.984, 22.162], [6.284, 7.234, 19.062], [10.527, 10.692, 24.191], [9.855, 2.118, 23.838], [4.577, 7.409, 20.255], [0.173, 9.242, 22.036], [3.184, 5.921, 18.296], [9.622, 5.455, 23.705], [0.317, 6.823, 16.854], [9.96, 9.148, 15.927], [9.412, 7.189, 21.488], [4.879, 2.398, 14.936], [0.316, 5.198, 21.982], [3.115, 7.322, 24.075], [8.043, 5.27, 22.521], [6.815, 3.715, 18.633], [0.619, 3.781, 23.984], [8.488, 7.148, 24.166], [6.775, 10.726, 22.465], [8.388, 3.849, 19.995], [2.84, 3.79, 20.494], [5.373, 5.692, 22.036], [9.135, 7.918, 17.199], [5.583, 2.066, 22.229], [1.501, 7.17, 18.527], [4.258, 9.004, 23.586], [1.948, 3.777, 22.459], [6.513, 10.648, 18.692], [2.771, 9.031, 22.172], [1.66, 10.728, 22.541], [7.116, 7.824, 20.766], [4.31, 1.818, 23.839], [3.464, 1.931, 20.002], [2.046, 7.128, 20.455], [9.68, 8.797, 23.743], [0.428, 7.207, 24.047], [5.724, 5.248, 19.463], [2.849, 5.569, 22.231], [2.646, 1.752, 18.266], [5.836, 2.508, 24.846], [3.863, 5.581, 20.291], [10.304, 8.377, 19.002], [8.706, 3.727, 24.547], [6.984, 7.096, 22.648], [9.459, 5.528, 20.279], [8.094, 1.638, 23.117], [0.433, 5.323, 19.023], [4.378, 5.705, 23.74], [4.068, 2.098, 16.752], [3.047, 3.887, 16.302], [4.894, 11.013, 19.888], [2.682, 8.846, 18.307], [3.535, 3.782, 23.909], [2.757, 6.992, 15.605], [5.221, 9.369, 21.856], [10.383, 2.32, 17.719], [5.607, 7.534, 24.022], [2.788, 1.913, 22.317], [1.742, 7.232, 22.477], [3.786, 9.257, 20.099], [2.316, 10.77, 20.489], [6.067, 5.06, 24.526], [5.504, 11.092, 16.968], [3.87, 5.666, 16.376], [7.676, 10.547, 20.545], [8.897, 8.817, 20.45], [6.896, 3.575, 23.607], [5.278, 8.956, 18.558], [9.501, 1.87, 19.706], [1.049, 5.484, 11.682], [4.183, 9.154, 16.41], [2.841, 1.34, 13.687], [7.824, 9.031, 18.412], [6.58, 1.122, 14.509], [0.549, 4.159, 16.879], [5.847, 4.715, 12.862], [5.611, 5.49, 15.014], [0.681, 7.658, 14.699], [5.671, 6.618, 17.132], [4.967, 2.865, 18.533], [5.007, 0.344, 12.957], [1.03, 10.8, 17.44], [2.836, 0.583, 15.899]]}, "run_times": ["melt and quench of 2 cells with the learned potential PET-MAD, 64 runs (160 atoms): 1,930 to 5,071 s each on 4 vCPUs (AMD EPYC, Intel Xeon).", "r²SCAN relaxation, 128 runs (160 atoms): 90 to 915 s each on 16 vCPUs (AMD EPYC, Intel Xeon).", "HSE06 single point, 4 runs (160 atoms): 415 to 471 s each on 16 vCPUs (AMD EPYC)."]}